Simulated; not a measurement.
{"formula": "Bi2S3", "space_group": "Pnma", "property": "point defect", "of": {"defect": "S vacancy", "site": ["S", "4c", 0.2141, 0.25, 0.3067]}, "method": {"name": "r²SCAN+rVV10 supercell at one k-point, searched from several starting structures in PBEsol, corrected for its size, and set against HSE06's band edges", "program": "VASP 6.6.1, with our DFT code for the band edges and the permittivity, and pydefect 0.10.1 for the correction", "known_error": "Seven anion vacancies' levels were 0.6 eV from measured ones on average; formation energies were 0.5 eV off for Schottky and Frenkel pairs, nearly all in halides, and a like calculation of neutral oxygen vacancies was 0.8 eV off."}, "notes": ["Charges from +2 to 0 were calculated, in a supercell of 60 atoms whose images lie 11.1 Å apart. There, at one mean-value k-point, away from Γ, VASP relaxed nine defect structures with PBEsol, and then, with r²SCAN+rVV10, the best at each charge that the defect held. A relaxation stops, often at its first step in the second functional, once it is predicted to gain under 4 meV more in the first or 8 meV in the second, and that gain is counted. One that runs out of steps may have up to 50 meV left. The size correction (after Kumagai and Oba) uses a static permittivity of 19 to 95 by axis. Of three sites it is on the one that is lowest at a charge of +2, by 0.17 and 0.51 eV in PBEsol. Its other charges were started only there, and on another site its levels may differ.", "The remaining notes are on the crystal's structure and ground state.", "Without spin–orbit coupling, the gap in r²SCAN+rVV10 of a compound of Pb, Bi or Po can be far wider than the real one, as it is in PbTe and Bi₂Te₃.", "With spin–orbit coupling a gap in r²SCAN+rVV10 is usually too narrow, so it needn't be nearer the real one than the gap without."], "caution": "Some of these results are doubtful; see the notes after them.", "structure": {"cell": {"a": 11.361, "b": 3.987, "c": 11.076}, "sites": [["Bi", "4c", 0.0133, 0.25, 0.1743], ["Bi", "4c", 0.3393, 0.25, 0.9672], ["S", "4c", 0.0491, 0.25, 0.6286], ["S", "4c", 0.2141, 0.25, 0.3067], ["S", "4c", 0.3784, 0.25, 0.5572]], "relaxed_in": "r²SCAN+rVV10", "starting_structure": "a measured one from the Crystallography Open Database"}, "values": {"host_band_gap_eV": 1.99, "stable_charges": [2, 0], "further_charges_may_be_stable": true, "transition_levels": [{"charges": "+2/0", "above_valence_band_eV": 1.55, "below_conduction_band_eV": 0.44}], "formation_energy_with_fermi_level_at_valence_band_top_eV": {"+2": -1.92, "+1": -0.09, "0": 1.17}, "formation_energy_with_fermi_level_in_mid_gap_eV": 0.06, "growth_for_these_energies": {"favours_the_defect": "most", "chemical_potentials_from_elements_at_0_K_eV": {"S": -0.76}, "in_equilibrium_with": ["elemental Bi"]}, "opposite_growth": {"chemical_potentials_from_elements_at_0_K_eV": {"S": 0.0}, "in_equilibrium_with": ["elemental S"], "adds_to_formation_energy_eV": 0.76}, "capture_of_a_carrier": {"charge_before": 0, "captures": "hole", "zero_phonon_line_eV": 1.26, "relaxation_energy_eV": 0.73, "mean_phonon_energy_meV": 10, "huang_rhys_factor": 70.5, "classical_barrier_to_nonradiative_capture_eV": 0.1, "emission_peak_if_radiative_eV": 0.53, "emission_width_at_300_K_eV": 0.46}}, "ground_state": {"method": "r²SCAN+rVV10", "program": "our DFT code", "energy_above_hull_meV_per_atom": 0, "magnetic_order": "none"}, "notes_on_the_results": {"notes": ["Aligned by the mean electrostatic potential, HSE06's valence-band top lies 0.29 eV below r²SCAN+rVV10's, and its conduction-band bottom 0.09 eV above r²SCAN+rVV10's, whose gap is 1.60 eV with the supercell's settings. These values leave out spin–orbit coupling, which narrows the ground state's gap by 0.47 eV. Unless it is said below, a deep level stays put while those edges move, so its depth changes by that edge's shift.", "The level (+2/0) takes more than one electron at once (negative U), and there the charge +1 lies 0.28 eV higher.", "At a charge of +2, its 3 nearest Bi (at first 2.71 to 2.74 Å away) move about 0.35 Å outwards. At a charge of 0, its 3 nearest Bi (at first 2.71 to 2.74 Å away) move by up to 0.3 Å outwards and 0.5 Å inwards.", "At a charge of 0 the defect can capture a hole from the valence-band top, which frees 1.26 eV. The atoms then move, by 14.9 amu^½ Å in mass-weighted distance, and give 0.73 eV to phonons, so the emission peaks at 0.53 eV. Of that relaxation, 0.11 eV is the correction for the cell's size, mostly for the ions' polarisation beyond it. The motion and its forces are only those within the cell. By the forces that set off that motion, the phonons' mean energy is 10 meV, and so the Huang–Rhys factor is 71. That makes the band 0.20 eV wide at half its height in the cold, and 0.46 eV at 300 K. The two states' parabolas cross 0.10 eV up, which is the classical barrier to capture without light. Any error in HSE06's gap passes into these energies. This capture is at the level (+1/0), 1.26 eV above the valence-band top and 0.72 eV below the conduction-band bottom. That isn't among the levels above, since the state at a charge of +1 misses being stable by 0.28 eV where it comes nearest. In that state, with one unpaired electron and 41% of the atoms' spin on one Bi, its 3 nearest Bi (at first 2.71 to 2.74 Å away) move by up to 0.4 Å outwards. Stiff modes rule the phonons' mean energy, so the Huang–Rhys factor is a lower bound. In our tests in GaN, this method's emission peaks were 0.15 to 0.9 eV too low.", "No run was made at a negative charge, since the search stops where PBEsol shows no level of the defect's own for more electrons, so such a state isn't ruled out.", "With the Fermi level at the conduction-band bottom, Bi on S's site and a distant vacancy of Bi together cost 0.9 eV less, so there this vacancy may turn into such a pair. A separate search, for the crystal's doping limits, found this defect lower, with a formation energy at the valence-band top of 2.94 eV at a charge of −1 and 4.34 eV at −2, though perhaps on another site. So a stable charge or a level may be missing or wrong here.", "With the Fermi level less than 0.96 eV above the valence-band top its energy is below zero, so it would form until it had pushed the Fermi level back.", "The remaining notes are on the crystal's structure and ground state.", "Only estimates put some other structures of this formula higher, so one may still be lower. They rest partly on a stored DFT result in ABINIT's r²SCAN, shifted by a fit to the scale of our DFT code's r²SCAN+rVV10, and partly on a structure that a learned potential relaxed, and DFT didn't."]}, "run_times": {"this_property": ["Our DFT code, r²SCAN single point, 2 runs (20 atoms): 8 s (20 k-points) and 15 s (90 k-points) on 4 vCPUs (AMD EPYC).", "Our DFT code, r²SCAN single point with band energies, 3 runs (20 atoms, 20 k-points): from 5 s (bands at 22 k-points) to 7 s (bands at 44 k-points) on 16 vCPUs (AMD EPYC), summing to 19 s.", "Our DFT code, r²SCAN single point with band energies, 3 runs (20 atoms): from 9 s (20 k-points, bands at 10 k-points) to 18 s (48 k-points, bands at 4 k-points) on 4 vCPUs (AMD EPYC), summing to 36 s.", "Our DFT code, HSE06 single point with band energies (20 atoms, 24 k-points, bands at 5 k-points): 73 s on 32 vCPUs (AMD EPYC).", "Our DFT code, r²SCAN DFPT Γ-point phonons, permittivity and Born charges with their ground state (20 atoms, 32 k-points, 108-point k-mesh for the density and further k-points of its own for the field's response): 1.8 min on 16 vCPUs (AMD EPYC).", "pydefect, finite-size charge corrections, 10 runs: 2 s each on 4 vCPUs (Intel Xeon), summing to 20 s.", "Its runs, timed or not, include those on the perfect crystal, and any on an element, but not those behind its hull of competing phases."]}}